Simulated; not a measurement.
{"material": "ZrO2 with Sr on 3.12% of the cation sites and compensating vacancies on 1.56% of the O sites, as a (001) film at -3% biaxial strain", "wanted": "its permittivity, stiffness and piezoelectric constants", "series": ["Fluorite oxides with 1 Sr on cation sites and 1 anion vacancy, in a cell of 32 formula units, as a (001) film at -3% strain: the host changes", "ZrO2 with 1 Sr on cation sites and 1 anion vacancy, in a cell of 32 formula units, as a (001) film: the strain changes", "ZrO2 with 1 X on cation sites and 1 anion vacancy, in a cell of 32 formula units, as a (001) film at -3% strain: the element X changes"], "method": "Plane-wave PAW DFT in our DFT code, at 0 K, in a neutral periodic cell of 32 formula units, Zr31SrO63, with a smooth cutoff centred at 570 eV (510 in HSE06). Structures were searched with the learned potential PET-MAD, and relaxed on the forces of r²SCAN+rVV10. The cations are in one fixed quasi-random arrangement. Vacancies and guest anions are on the lowest sites that a search of each stress-free phase found. The search for the tetragonal phase leans against forms in which Hf and Zr lose their eighth bond, so such a form can lie lower. The film is a bulk cell with no surfaces, whose plane is held at this strain from the same composition's stress-free polar phase (positive is tensile). It can stretch and shear out of that plane. The other phases are clamped to that plane, each in the lowest of the orientations that fit it best. One that wasn't found may last in an orientation that fits less well. Values in r²SCAN, PBEsol and LDA are each relaxed again in that functional, on its own lattice. Gaps are between the last filled and the first empty level on four k-points that include Γ, after a search for lower electronic states, and HSE06's are on the r²SCAN+rVV10 structures. Optical permittivities and Born charges are by perturbation theory, on k-points that our DFT code refines. The ions' harmonic response, the stiffness and the Berry phases are by finite differences on the k-point (¼, ¼, ¼).", "definitions": "Permittivities are relative and at fixed strain, stiffnesses are at fixed field, and piezoelectric constants are the proper ones. All are those of one domain, with no part from moving walls, hopping defects or a change of phase. Axes 1, 2 and 3 are x, y and z, which lie along or near each cell's a, b and c. In the polar phase a is the long axis, and c points along the polarisation as counted from the fluorite structure. The tetragonal phase has a cell like the fluorite's, and its fourfold axis is that of its largest shift, which is usually a. d33f is along the normal of the film, with the plane across it clamped. A mean is a third of the trace. Stiffnesses are the slopes of the stress in the strained state, and C13 is that of σ3. The effective polar frequency is that at which one vibration with all the Born charges' strength would give the ions' part of the permittivity. The shifts are means along axis 3, for a field or a strain along it, and linearity is tested only there. Coordinations are Hoppe's effective ones.", "known_errors": ["Mean errors of r²SCAN+rVV10 against measurements at room temperature, with marks that were set beforehand: monoclinic and polar fluorites' static permittivity, 17% on 4 values (mark 25%); bulk yttria-stabilised zirconia's static permittivity, 21% on 4 values (mark 20%) and 44% on 1 change with doping, which misses; doped tetragonal and cubic films' static permittivity, 41% on 6 values (mark 25%), which misses; yttria-stabilised zirconia's optical permittivity, 9% on 1 value (mark 10%).", "For HfO2 and its alloys alone, the sizes were off by these amounts: static permittivity −31 to +145% (8 values).", "For ZrO2 and its alloys alone, the sizes were off by these amounts: static permittivity −11 to +27% (6 values); optical permittivity +9% (1 value).", "Laboratories differ by up to about half on these permittivities. Stiffnesses, piezoelectric constants, strained films and uncompensated vacancies weren't checked against measurements.", "Against denser k-meshes, in one or two doped cells, the semilocal permittivities, stiffnesses and e33 moved by 0.2% at most, and the shears' e by under 2%, but the one k-point splits tetragonal HfO2's two equal principal values by up to 6%.", "In 16 polar cells VASP, along our DFT code's patterns of shifts, differed on average by 2.9% in the ions' part of ε33, 3.7% in e33 and 0.6% in C33.", "In 3 doped hafnias, the standard deviation between two or three quasi-random arrangements was 0 to 2% in the monoclinic phase's mean static permittivity, 1 to 5% in the polar one's, 18 to 39% in the tetragonal one's and 7 to 43% in e33.", "In 5 doped zirconias, the standard deviation between two or three quasi-random arrangements was 0 to 1% in the monoclinic phase's mean static permittivity, 1 to 10% in the polar one's, 2 to 7% in the tetragonal one's and 3 to 32% in e33."], "doubts": ["Some of these results are doubtful; see the notes after them."], "phases": {"polar orthorhombic (Pca2₁)": {"mean_static_permittivity": {"r²SCAN+rVV10": 23.2, "r²SCAN": 23.6, "PBEsol": 24.3, "LDA": 23.4}, "static_permittivity_normal_to_the_film": {"r²SCAN+rVV10": 27.2, "r²SCAN": 27.4, "PBEsol": 27.9, "LDA": 27.3}, "static_permittivity_11_22_33": {"r²SCAN+rVV10": [19.6, 22.7, 27.2], "r²SCAN": [20.0, 23.3, 27.4], "PBEsol": [20.6, 24.5, 27.9], "LDA": [19.5, 23.3, 27.3]}, "mean_optical_permittivity": {"r²SCAN+rVV10": 5.02, "r²SCAN": 4.99, "PBEsol": 5.47, "LDA": 5.46}, "e33_C_per_m2": {"r²SCAN+rVV10": -0.75, "r²SCAN": -0.45, "PBEsol": -0.64, "LDA": -1.05}, "e31_C_per_m2": {"r²SCAN+rVV10": -0.56, "r²SCAN": -0.58, "PBEsol": -0.42, "LDA": -0.24}, "e32_C_per_m2": {"r²SCAN+rVV10": -2.35, "r²SCAN": -2.21, "PBEsol": -2.19, "LDA": -2.3}, "e15_C_per_m2": {"r²SCAN+rVV10": 0.0, "r²SCAN": -0.01, "PBEsol": 0.02, "LDA": 0.08}, "e24_C_per_m2": {"r²SCAN+rVV10": 0.79, "r²SCAN": 0.8, "PBEsol": 0.85, "LDA": 0.88}, "d33f_pm_per_V": {"r²SCAN+rVV10": -1.92, "r²SCAN": -1.14, "PBEsol": -1.67, "LDA": -2.65}, "C11_C22_C33_GPa": {"r²SCAN+rVV10": [441, 351, 393], "r²SCAN": [434, 357, 397], "PBEsol": [426, 343, 385], "LDA": [447, 356, 401]}, "C23_C13_C12_GPa": {"r²SCAN+rVV10": [145, 141, 204], "r²SCAN": [147, 137, 199], "PBEsol": [144, 141, 201], "LDA": [148, 155, 218]}, "C44_C55_C66_GPa": {"r²SCAN+rVV10": [90, 96, 137], "r²SCAN": [88, 93, 134], "PBEsol": [83, 90, 130], "LDA": [87, 96, 136]}, "gap_eV": {"r²SCAN+rVV10": 4.09, "r²SCAN": 4.12, "PBEsol": 3.61, "LDA": 3.59, "HSE06": 5.2}, "lattice_constants_A": {"r²SCAN+rVV10": [5.123, 4.914, 5.214], "r²SCAN": [5.138, 4.925, 5.226], "PBEsol": [5.109, 4.904, 5.204], "LDA": [5.066, 4.871, 5.168]}, "what_explains_them_in_r²SCAN+rVV10": {"angles_deg": [90.0, 90.1, 90.0], "volume_per_cation_site_A3": 32.81, "density_g_per_cm3": 6.205, "by_element": {"Sr": {"coordination": 6.2, "bond_A": 2.425, "bader_charge_e": 1.58, "mean_born_charge_e": 2.69, "shift_against_O_pm_per_MV_per_cm": 1.1, "shift_against_O_pm_per_percent_of_strain": -2.0}, "Zr": {"coordination": 6.7, "bond_A": 2.12, "bader_charge_e": 2.68, "mean_born_charge_e": 5.35, "shift_against_O_pm_per_MV_per_cm": 0.92, "shift_against_O_pm_per_percent_of_strain": -0.75}, "O": {"coordination": 3.4, "bond_A": 2.12, "bader_charge_e": -1.34, "mean_born_charge_e": -2.68}}, "mean_stress_in_the_plane_GPa": -14.1, "anions'_mean_polar_shift_A": 0.31, "vacancies'_and_guest_anions'_sites": [{"what": "anion vacancy", "bonded_sites": ["Sr", "Zr", "Zr"], "nearest_dopant_A": 2.0}], "effective_polar_frequency_per_cm": 324, "ions'_part_of_the_permittivity_33": {"linear": 22.2, "between fields of ±1 MV/cm": 22.2}, "with_the_ions_clamped": {"e33_C_per_m2": 0.65, "C33_GPa": 430}, "ions'_part_of_e33_C_per_m2": {"linear": -1.4, "between strains of ±0.5%": -1.4}}}, "tetragonal (P4₂/nmc)": {"orientation": "It has its fourfold axis along the film's normal.", "mean_static_permittivity": {"r²SCAN+rVV10": 39.8, "r²SCAN": 45.7, "PBEsol": 41.8, "LDA": 34.4}, "static_permittivity_normal_to_the_film": {"r²SCAN+rVV10": 20.1, "r²SCAN": 20.1, "PBEsol": 21.3, "LDA": 21.5}, "static_permittivity's_principal_values": {"r²SCAN+rVV10": [20.0, 44.4, 54.9], "r²SCAN": [20.0, 51.8, 65.5], "PBEsol": [21.3, 46.6, 57.4], "LDA": [21.4, 37.5, 44.4]}, "mean_optical_permittivity": {"r²SCAN+rVV10": 5.04, "r²SCAN": 5.0, "PBEsol": 5.51, "LDA": 5.52}, "gap_eV": {"r²SCAN+rVV10": 4.3, "r²SCAN": 4.33, "PBEsol": 3.82, "LDA": 3.79, "HSE06": 5.43}, "lattice_constants_A": {"r²SCAN+rVV10": [5.123, 4.914, 5.253], "r²SCAN": [5.138, 4.925, 5.278], "PBEsol": [5.109, 4.904, 5.231], "LDA": [5.066, 4.871, 5.163]}, "share_of_Hf_and_Zr_with_eight_bonds_of_those_that_vacancies_allow": {"r²SCAN+rVV10": 1.0, "r²SCAN": 1.0, "PBEsol": 1.0, "LDA": 1.0}, "what_explains_them_in_r²SCAN+rVV10": {"angles_deg": [90.2, 89.8, 90.0], "volume_per_cation_site_A3": 33.06, "density_g_per_cm3": 6.158, "by_element": {"Sr": {"coordination": 6.8, "bond_A": 2.41, "bader_charge_e": 1.58, "mean_born_charge_e": 2.66, "shift_against_O_pm_per_MV_per_cm": 1.04}, "Zr": {"coordination": 6.5, "bond_A": 2.134, "bader_charge_e": 2.69, "mean_born_charge_e": 5.43, "shift_against_O_pm_per_MV_per_cm": 0.57}, "O": {"coordination": 3.3, "bond_A": 2.138, "bader_charge_e": -1.35, "mean_born_charge_e": -2.71}}, "mean_stress_in_the_plane_GPa": -9.1, "anions'_mean_tetragonal_shift_along_a_b_c_A": [0.01, 0.01, 0.26], "vacancies'_and_guest_anions'_sites": [{"what": "anion vacancy", "bonded_sites": ["Sr", "Zr", "Zr", "Zr"], "nearest_dopant_A": 2.1}], "effective_polar_frequency_per_cm": 234, "ions'_part_of_the_permittivity_33": {"linear": 15.3, "between fields of ±1 MV/cm": 15.4}}}, "monoclinic (P2₁/c)": {"orientation": "It has its long axis (when stress-free) along the film's normal and its twofold axis in the film's plane.", "mean_static_permittivity": {"r²SCAN+rVV10": 18.8, "r²SCAN": 19.1, "PBEsol": 19.6, "LDA": 18.5}, "static_permittivity_normal_to_the_film": {"r²SCAN+rVV10": 16.5, "r²SCAN": 16.5, "PBEsol": 16.8, "LDA": 16.0}, "static_permittivity's_principal_values": {"r²SCAN+rVV10": [16.2, 19.6, 20.6], "r²SCAN": [16.2, 20.1, 20.9], "PBEsol": [16.6, 20.5, 21.6], "LDA": [15.9, 19.2, 20.5]}, "mean_optical_permittivity": {"r²SCAN+rVV10": 4.88, "r²SCAN": 4.84, "PBEsol": 5.3, "LDA": 5.3}, "gap_eV": {"r²SCAN+rVV10": 4.22, "r²SCAN": 4.25, "PBEsol": 3.68, "LDA": 3.68, "HSE06": 5.3}, "lattice_constants_A": {"r²SCAN+rVV10": [5.123, 4.914, 5.415], "r²SCAN": [5.138, 4.925, 5.453], "PBEsol": [5.109, 4.904, 5.426], "LDA": [5.066, 4.871, 5.372]}, "what_explains_them_in_r²SCAN+rVV10": {"angles_deg": [97.3, 90.0, 90.0], "volume_per_cation_site_A3": 33.81, "density_g_per_cm3": 6.022, "by_element": {"Sr": {"coordination": 5.5, "bond_A": 2.386, "bader_charge_e": 1.59, "mean_born_charge_e": 2.71, "shift_against_O_pm_per_MV_per_cm": 0.66}, "Zr": {"coordination": 6.5, "bond_A": 2.112, "bader_charge_e": 2.67, "mean_born_charge_e": 5.29, "shift_against_O_pm_per_MV_per_cm": 0.47}, "O": {"coordination": 3.3, "bond_A": 2.113, "bader_charge_e": -1.34, "mean_born_charge_e": -2.65}}, "mean_stress_in_the_plane_GPa": -13.4, "vacancies'_and_guest_anions'_sites": [{"what": "anion vacancy", "bonded_sites": ["Sr", "Zr", "Zr"], "nearest_dopant_A": 2.0}], "effective_polar_frequency_per_cm": 366, "ions'_part_of_the_permittivity_33": {"linear": 11.8, "between fields of ±1 MV/cm": 11.8}}}}, "changes": {"from": "ZrO2 with Sr on 3.12% of the cation sites and compensating vacancies on 1.56% of the O sites, as a (001) film at 0% biaxial strain", "the polar phase's static permittivity normal to the film": {"r²SCAN+rVV10": -0.4, "r²SCAN": -1.1, "PBEsol": -0.5, "LDA": 0.5, "methods_agree_on_the_sign": "no"}, "the polar phase's e33, in C/m²": {"r²SCAN+rVV10": 0.85, "r²SCAN": 0.95, "PBEsol": 0.85, "LDA": 0.7, "methods_agree_on_the_sign": "yes"}, "the polar phase's d33 with its plane clamped, in pm/V": {"r²SCAN+rVV10": 2.55, "r²SCAN": 2.71, "PBEsol": 2.6, "LDA": 2.23, "methods_agree_on_the_sign": "yes"}, "the monoclinic phase's static permittivity normal to the film, with its long axis (when stress-free) along the film's normal and its twofold axis in the film's plane": {"r²SCAN+rVV10": -0.2, "r²SCAN": -0.6, "PBEsol": -0.5, "LDA": -0.2, "methods_agree_on_the_sign": "too close to tell"}}, "r²SCAN+rVV10_structure_of_the_polar_phase": {"cell_A": [[10.246, 0.0, 0.0], [0.0, 9.828, 0.0], [-0.026, 0.004, 10.427]], "fractional_positions": {"Sr": "0.0014 0.0198 0.9983", "Zr": "0.9808 0.9886 0.5038; 0.0130 0.7599 0.7537; 0.0137 0.7598 0.2517; 0.9844 0.4819 0.9991; 0.9815 0.4923 0.5023; 0.0162 0.2604 0.7419; 0.0110 0.2652 0.2681; 0.7657 0.9859 0.7479; 0.7660 0.9877 0.2493; 0.7396 0.7636 0.0016; 0.7325 0.7594 0.5004; 0.7659 0.4877 0.7514; 0.7650 0.4907 0.2480; 0.7292 0.2563 0.0012; 0.7289 0.2575 0.4988; 0.4809 0.9863 0.0008; 0.4811 0.9870 0.5007; 0.5171 0.7588 0.7513; 0.5157 0.7600 0.2506; 0.4895 0.4944 0.9989; 0.4825 0.4902 0.4979; 0.5179 0.2576 0.7474; 0.5140 0.2584 0.2498; 0.2637 0.9839 0.7534; 0.2624 0.9856 0.2541; 0.2308 0.7572 0.0016; 0.2307 0.7589 0.5017; 0.2662 0.4926 0.7465; 0.2633 0.4911 0.2442; 0.2531 0.2632 0.9878; 0.2364 0.2581 0.4965", "O": "0.8682 0.8519 0.8722; 0.8769 0.8468 0.6243; 0.8697 0.8517 0.3783; 0.8736 0.8416 0.1319; 0.9361 0.5801 0.8185; 0.8120 0.5856 0.5676; 0.9338 0.5838 0.3183; 0.8133 0.5795 0.0608; 0.8731 0.3387 0.8761; 0.8769 0.3511 0.6240; 0.8659 0.3528 0.3784; 0.8844 0.3450 0.1273; 0.9380 0.0807 0.7706; 0.8048 0.0791 0.5491; 0.9407 0.0821 0.3043; 0.8007 0.0912 0.0737; 0.6177 0.8971 0.8778; 0.6272 0.8966 0.6252; 0.6176 0.8962 0.3757; 0.6269 0.8990 0.1259; 0.6865 0.6620 0.8136; 0.5613 0.6630 0.5639; 0.6844 0.6611 0.3162; 0.5660 0.6641 0.0674; 0.6206 0.3970 0.8729; 0.6286 0.3972 0.6241; 0.6174 0.3972 0.3736; 0.6312 0.3951 0.1246; 0.6839 0.1593 0.8159; 0.5600 0.1612 0.5671; 0.6833 0.1631 0.3145; 0.5495 0.1650 0.0620; 0.3709 0.8487 0.8768; 0.3777 0.8508 0.6274; 0.3686 0.8491 0.3771; 0.3801 0.8523 0.1257; 0.4364 0.5874 0.8156; 0.3134 0.5861 0.5659; 0.4324 0.5848 0.3111; 0.3135 0.5812 0.0623; 0.3752 0.3558 0.8682; 0.3807 0.3506 0.6214; 0.3665 0.3530 0.3700; 0.3844 0.3551 0.1215; 0.4266 0.0915 0.8229; 0.3102 0.0855 0.5695; 0.4328 0.0861 0.3181; 0.2888 0.0824 0.0664; 0.1268 0.8849 0.8704; 0.1266 0.8975 0.6260; 0.1180 0.8968 0.3794; 0.1352 0.8814 0.1343; 0.1822 0.6552 0.8200; 0.0635 0.6609 0.5710; 0.1850 0.6591 0.3221; 0.0704 0.6429 0.0794; 0.1248 0.3938 0.8743; 0.1313 0.3950 0.6235; 0.1196 0.4019 0.3753; 0.1278 0.3553 0.1190; 0.1729 0.1524 0.8314; 0.0594 0.1705 0.5490; 0.1837 0.1623 0.3129"}}, "notes_on_the_results": {"doubts": ["The methods disagree widely on the polar phase's e33, in C/m²: from -1.05 to -0.45."]}, "run_times": ["one phase's search with PET-MAD, and its r²SCAN+rVV10 relaxations in our DFT code, 3 runs (95 atoms): 446 to 555 s each on 4 vCPUs (AMD EPYC).", "one phase's search with PET-MAD, and its r²SCAN+rVV10 relaxations in our DFT code, 3 runs (95 atoms): 570 to 1,305 s each on 8 vCPUs (AMD EPYC, Intel Xeon).", "one phase's r²SCAN+rVV10 relaxations in our DFT code as a clamped film, with starts and steps from PET-MAD, 3 runs (95 atoms): 170 to 425 s each on 8 vCPUs (AMD EPYC, Intel Xeon).", "r²SCAN+rVV10 relaxations and responses to fields and strains, for 3 phases, in our DFT code (95 atoms): 2,879 s on 16 vCPUs (Intel Xeon).", "the phases relaxed again in r²SCAN, in our DFT code, with steps from PET-MAD (95 atoms): 287 s on 8 vCPUs (AMD EPYC).", "r²SCAN relaxations and responses to fields and strains, for 3 phases, in our DFT code (95 atoms): 2,550 s on 16 vCPUs (Intel Xeon).", "the phases relaxed again in PBEsol, in our DFT code, with steps from PET-MAD (95 atoms): 174 s on 8 vCPUs (Intel Xeon).", "PBEsol relaxations and responses to fields and strains, for 3 phases, in our DFT code (95 atoms): 1,412 s on 16 vCPUs (Intel Xeon).", "the phases relaxed again in LDA, in our DFT code, with steps from PET-MAD (95 atoms): 230 s on 8 vCPUs (AMD EPYC 9755).", "LDA relaxations and responses to fields and strains, for 3 phases, in our DFT code (95 atoms): 761 s on 16 vCPUs (AMD EPYC).", "HSE06 single points in our DFT code, with a search for lower electronic states (95 atoms): 511 s on 16 vCPUs (AMD EPYC)."]}